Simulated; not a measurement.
{"formula": "K2Np2O7", "space_group": "Imma", "property": "magnetic ground state among collinear orders", "method": {"name": "r²SCAN", "program": "dft", "known_error": "On compounds of Ce, Yb and the actinides in our tests, it told rightly whether a magnet has a net moment or is an antiferromagnet in 29 of 41, and gave moments to 30 of 43 that have no magnetic order."}, "notes": ["The moments are spins alone, and a site's is that within a sphere whose radius is about 0.4 of its atom's shortest bond.", "A label such as Np1 counts that element's sites, in the structure's order.", "The values with spin–orbit coupling rest on a further run, with no atom moved and the spins started along c. All the others leave it out. A small change in an actinide's spin doesn't show that the coupling matters little.", "A partly filled 5f shell has several states in r²SCAN, and a calculation can end in one that is up to 0.1 eV per atom above the lowest, with another gap and another ranking of the magnetic orders.", "The moments on neptunium are the spins alone, without the orbital moment, which opposes the spin and is usually as large or larger. The real moments on neptunium, and their order, may be quite different, or they may vanish.", "r²SCAN puts the filled 5f levels of neptunium too high and the empty ones too low, so the real gap may be much wider than r²SCAN's, as it was by 1.5 to 2 eV in our tests of three dioxides.", "With spin–orbit coupling a gap in r²SCAN is usually too narrow, so it needn't be nearer the real one than the gap without."], "caution": "Some of these results are doubtful; see the notes after them.", "values": {"magnetic_order": "ferrimagnetic", "kind_of_order_is_decided_in_this_method": true, "net_moment_μB_per_formula_unit": 0.0, "site_moments_μB": {"Np1": 0.88, "Np2": -1.01, "O1": 0.06, "O2": -0.04}, "with_spin_orbit": {"sizes_of_spin_moments_μB": {"Np": {"from": 0.82, "to": 0.94}}}, "without_it_on_the_same_k_points": {"sizes_of_spin_moments_μB": {"Np": {"from": 0.88, "to": 1.01}}}, "list_of_orders": [{"order": "the ground state's order (spins opposed in all of the Np1–Np2 pairs at 3.99 Å, none of the Np2–Np2 pairs at 4.03 Å and none of the Np1–Np1 pairs at 5.54 Å)", "energy_meV_per_magnetic_atom": -8.5}, {"order": "spins opposed in 3/4 of the Np1–Np2 pairs at 3.99 Å, half of the Np2–Np2 pairs at 4.03 Å and half of the Np1–Np1 pairs at 5.54 Å", "energy_meV_per_magnetic_atom": -7.6}, {"order": "spins opposed in half of the Np1–Np2 pairs at 3.99 Å, all of the Np2–Np2 pairs at 4.03 Å and all of the Np1–Np1 pairs at 5.54 Å", "energy_meV_per_magnetic_atom": -7.0}, {"order": "parallel spins", "energy_meV_per_magnetic_atom": 0}]}, "structure": {"cell": {"a": 8.057, "b": 11.074, "c": 8.157}, "sites": [["K", "4a", 0, 0, 0], ["K", "4c", 0.25, 0.25, 0.25], ["Np", "4b", 0, 0, 0.5], ["Np", "4d", 0.25, 0.25, 0.75], ["O", "4e", 0, 0.25, 0.8305], ["O", "8h", 0, 0.0806, 0.3026], ["O", "16j", 0.2013, 0.1215, 0.5786]], "relaxed_in": "r²SCAN", "starting_structure": "a calculated one from the Alexandria database"}, "ground_state": {"method": "r²SCAN", "program": "dft", "energy_above_hull_meV_per_atom": 0}, "notes_on_the_results": {"notes": ["By their coarse meshes of k-points, the list's energies can be several meV off.", "Spins are opposed in all of the Np1–Np2 pairs at 3.99 Å and in none of the Np2–Np2 pairs at 4.03 Å. The pairs that O bridges at over 140° are Np–O–Np at 3.99 Å (140°), all opposed; and Np–O–Np at 4.03 Å (144°), all parallel.", "This is the lowest state found from 12 collinear starts. The list's distances and energies, per Np, are from rougher runs with fewer k-points, on the structure relaxed from parallel spins. With the full k-points, and relaxed only where that promised a gain, this state lies 8.5 meV per Np below parallel spins. Relaxing this order promised next to no gain, so its structure is the one to which the parallel start relaxed. The list leaves out further states, from −6.9 up."]}}